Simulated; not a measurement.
{"formula": "Zn2GaCr3Te8", "space_group": "R-3m", "property": "surface energy and work function", "of": {"face": "(0 0 0 1)", "termination": "half a plane of Ga, with Zn at 0.86 Å beneath it as cut"}, "method": {"name": "r²SCAN+rVV10 on a slab", "program": "dft", "known_error": "In our r²SCAN tests on four faces of Fe and Ni, work functions were 0.25 to 1.0 eV too low, and Fe's mean surface energy matched measurement; other magnets' are untested."}, "notes": ["The slab was started in the crystal's magnetic order, and no other was tried at the face.", "The surface stress is rough: in our test on one face of a metal, it went from 0.8 to 1.9 N/m with the mesh and the thickness.", "The moments are sizes, for each element's outermost atoms, however deep those lie. Each is within a sphere whose radius is about 0.4 of its atom's shortest bond, so a change in that bond at the face changes the value by that alone.", "The cut leaves half of one plane on each side, and a face that ends in a whole plane can have very different values.", "The cut breaks 5.3 Ga–Te (2.79 Å) and 3.5 Zn–Te (2.66 Å) bonds per nm², for the two new faces together.", "The slab is bare and stoichiometric. A learned potential (PET-OMat) chose its cut and starting positions, from which r²SCAN+rVV10 relaxed it. A reconstruction may have been missed, and no other thickness was tried.", "The values leave out spin–orbit coupling.", "The remaining notes are on the crystal's structure and ground state.", "The ground state's band edges weren't searched for again with spin–orbit coupling, so its gap with that may be too wide. The ground state's two gaps alone don't show whether spin–orbit coupling has inverted the bands.", "r²SCAN+rVV10 can give a metal moments that are too large, or that the real one lacks, and can choose the wrong order."], "caution": "Some of these results are doubtful; see the notes after them.", "structure": {"cell": {"a": 8.078, "c": 19.641}, "sites": [["Zn", "6c", 0, 0, 0.377], ["Ga", "3a", 0, 0, 0], ["Cr", "9d", 0.5, 0, 0.5], ["Te", "6c", 0, 0, 0.2417], ["Te", "18h", 0.156, 0.844, 0.0884]], "relaxed_in": "r²SCAN+rVV10", "starting_structure": "a calculated one, made by putting other elements into a structure from the Materials Project or the Crystallography Open Database and relaxing it with the learned potential PET-OMat", "slab": {"atoms": 56, "thickness_A": 13.1, "surface_cell": {"a": 8.08, "b": 13.99, "gamma": 90.0}}}, "values": {"surface_energy_J_per_m2": 0.51, "work_function_eV": 5.0, "tensile_surface_stress_averaged_over_directions_N_per_m": 0.2, "outer_atoms_move_out_from_slab_middle_A": {"Ga": -0.07}, "moment_within_spheres_of_topmost_atoms_μB": {"Cr": 3.13}, "their_moment_within_spheres_in_the_crystal_μB": {"Cr": 3.12}}, "ground_state": {"method": "r²SCAN+rVV10", "program": "dft", "energy_above_hull_meV_per_atom": 37, "magnetic_order": "antiferromagnetic"}, "notes_on_the_results": {"notes": ["Relaxing moves Zn atoms by up to 1.1 Å, so the values are of a face that has rearranged, and may no longer end as it was cut.", "Another cut of this face gives 0.52 J/m², as the mean of its two sides.", "The remaining notes are on the crystal's structure and ground state.", "The ground state's bands, in r²SCAN+rVV10, touch or overlap only slightly, and that functional can close a real gap."]}, "run_times": {"this_property": ["The learned potential PET-OMat, first guess at the structure, which DFT may not use (28 atoms): 7 s on 4 vCPUs (AMD EPYC).", "The learned potential PET-OMat, screening and relaxations of candidate slabs, 3 runs (at most 96 atoms): from 67 s (1 face) to 3.3 min (9 faces) on 16 vCPUs, summing to 5.8 min.", "r²SCAN+rVV10 relaxation in a fixed cell, 5 runs (spin-polarised, cell with vacuum): from 29 s (28 atoms, 25 k-points, 4 steps) to 23 min (56 atoms, 15 k-points, 9 steps) on 16 vCPUs, summing to 36 min.", "r²SCAN+rVV10 single point, 9 runs (spin-polarised): from 32 s (28 atoms, 49 k-points, cell with vacuum) to 7.7 min (56 atoms, 28 k-points, cell with vacuum) on 16 vCPUs, summing to 25 min.", "Together these used 18 vCPU-hours.", "These runs were for 5 cuts of its faces together."]}}